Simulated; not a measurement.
{"formula": "Gd2RuAl3", "space_group": "P6_3/mmc", "property": "optical response and colour of a metal", "method": {"name": "r²SCAN", "program": "dft", "known_error": "In our tests on 21 metals, its reflectance near 633 nm missed the measured one by 4 percentage points in the median, but by 19 to 28 in copper, TiN and AuAl₂, and in an earlier test by 38 in VN."}, "notes": ["The spectrum is that of independent particles, without local fields or spin–orbit coupling. The free electrons' damping isn't calculated, but taken as 0.1 eV. The transitions between bands are smeared by 0.1 eV, and their lifetimes, which would smooth peaks and dips, are left out.", "A reflectance is a flat surface's at normal incidence, and the colour is that of its mirror reflection in daylight. They and ε are means over polarisations. The film is free-standing and has that mean ε, and the sunlight is AM1.5G. The sphere is far smaller than the wavelength, and a value for a range is a mean over photon energy.", "These are the figures of the magnetic order that is given, and can change much with that order. The plasma energy and colour can be far off if the moments are false. r²SCAN misplaces the f levels of Gd, so the transitions from or to them are unreliable.", "The lowest plasmon is taken as the first energy at which ε₁ rises through zero with an ε₂ under 2, or under 5 if that zero is sharp. The strongest peak of energy loss can lie far higher. Over 8 eV ε₁ often grazes zero, so the plasmon can be many eV wide, and another zero could have counted. Its energy hasn't been tested against measurement.", "The remaining notes are on the crystal's structure and ground state.", "r²SCAN can choose the wrong magnetic order in a metal."], "caution": "The crystal's structure or ground state is in some doubt; see the notes after the results.", "values": {"unscreened_plasma_energy_of_free_electrons_eV": 2.74, "polarisation_of_plasmon_and_onset": "none, as they are those of the mean ε", "lowest_plasmon_eV": 15.09, "interband_onset_eV": null, "reflectance_percent": {"450 nm": 50, "550 nm": 55, "633 nm": 54, "650 nm": 54}, "permittivity_at_633_nm": {"ε1": 3.1, "ε2": 24}, "interband_ε2": {"0.5 eV": 37, "0.75 eV": 32, "1 eV": 32, "1.25 eV": 33, "1.5 eV": 29, "2 eV": 24, "3 eV": 14, "5 eV": 7.2}, "colour_CIELAB": {"L*": 79, "a*": -2, "b*": 4, "C*": 5}, "sunlight_absorbed_by_an_opaque_piece_percent": 45, "daylight_through_a_10_nm_film_percent": 21, "width_of_hyperbolic_range_eV": 0.0, "absorption_of_a_small_sphere_in_water_um2_per_um3": {"400 to 700 nm": 14, "700 to 1350 nm": 4.3}, "mean_interband_ε2_from_800_to_2500_nm": 32}, "structure": {"cell": {"a": 5.531, "c": 8.819}, "sites": [["Gd", "4f", "1/3", "2/3", 0.053], ["Ru", "2a", 0, 0, 0], ["Al", "6h", 0.8393, 0.6786, 0.25]], "relaxed_in": "r²SCAN", "starting_structure": "a calculated one from the Alexandria database"}, "ground_state": {"method": "r²SCAN", "program": "dft", "energy_above_hull_meV_per_atom": 0, "magnetic_order": "ferromagnetic", "kind_of_order_is_decided_in_this_method": false}, "notes_on_the_results": {"notes": ["The free electrons' plasma energy is 2.74 eV (2.8 across c and 2.7 along c). The mean ε₁ first rises through zero at 0.46 eV, but with an ε₂ of 46 that is too damped to count as a plasmon. The lowest zero that is sharp, or has little loss, is the plasmon at 15.09 eV.", "Up to 8 eV, the mean ε₂ of the transitions between bands has a local peak of 8.7 at 5.6 eV. It is already over 1 at 0.3 eV, the lowest energy that is looked at, so no onset is given. A clear window, in which it stays under 1 just above the plasmon, is looked for only where the plasmon lies under 5 eV.", "At 633 nm, depending on the polarisation, it reflects 54% across c and 56% along c, a contrast of 2 points.", "The absorption of a small sphere of it in water has no strong, clear peak between 0.5 and 5 eV, but rises to 67 μm² per μm³ by 5 eV. The sphere's plasmon needs ε₁ near −3.5 and a small ε₂.", "From 2.89 eV to 3.35 eV, ε₁ is negative for one polarisation and positive for another, and that is the widest of several such stretches. But to count as hyperbolic it has to be larger in size than ε₂ in both, and no such range is 0.05 eV wide. Within that stretch it comes nearest at 2.96 eV, where ε is 0.39 + 13i across c and −1.9 + 15i along c.", "The remaining notes are on the crystal's structure and ground state.", "The magnetic order is undecided, since the lowest states are too close to rank with confidence."]}, "run_times": {"this_property": ["r²SCAN single point with independent-particle optics (12 atoms, 600 k-points, 204 bands, k·p interpolation between the k-points, spin-polarised): 47 s on 16 vCPUs (AMD EPYC)."]}}